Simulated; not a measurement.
{"formula": "HfZnSi", "space_group": "Pnma", "property": "Bader charges", "method": {"name": "r²SCAN, with Bader's analysis of the density", "program": "our DFT code", "known_error": "In our tests on over 100 crystals, our DFT code's and VASP's mean charges of an element differed by 0.01 e in the median, and by about 0.3 e at most, in perchlorates, where our DFT code's match a calculation with all the electrons."}, "notes": ["A Bader charge is not an oxidation state: in a salt it's usually smaller, and in an alloy it also counts how the atoms share the space.", "Our own script averages the atoms' charges, and gives any maximum of the density on a bond between two like atoms of a non-metal or metalloid to those atoms.", "Electrons between the atoms, as in an electride, count as an atom's unless the density has a maximum there.", "The values leave out spin–orbit coupling."], "structure": {"cell": {"a": 6.435, "b": 3.848, "c": 7.68}, "sites": [["Hf", "4c", 0.0133, 0.25, 0.1748], ["Zn", "4c", 0.1701, 0.25, 0.5798], ["Si", "4c", 0.2802, 0.25, 0.8869]], "relaxed_in": "r²SCAN", "starting_structure": "a calculated one from the Alexandria database"}, "values": {"mean_charges_e": {"Hf": 1.4, "Zn": -0.25, "Si": -1.15}, "mean_basin_volumes_Å3": {"Hf": 14.6, "Zn": 14.1, "Si": 18.8}}, "ground_state": {"method": "r²SCAN", "program": "our DFT code", "energy_above_hull_meV_per_atom": 67, "magnetic_order": "none"}, "run_times": {"this_property": ["Our DFT code, r²SCAN single point with Bader charges (12 atoms, 480 k-points): 11 s on 16 vCPUs (AMD EPYC)."]}}